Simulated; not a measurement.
{"step": "SiCl2OC(CH3)(CHC(CH3)(O))* → acac* + SiCl2*", "abbreviations": {"acac": "acetylacetonate, C5H7O2"}, "face": "NiSi(010)", "about": "Part of a network of reactions for the thermal atomic layer deposition of NiSi on itself. The slab was cut from the crystal at rev-vdW-DF2's lattice (a = 5.156, b = 3.364, c = 5.600 Å), and is 6.7 Å thick, with its lowest 40% of atoms held and Ni and Si outermost. In rev-vdW-DF2 its surface energy is 16% above that of the lowest face that was tried, (111), at chemical potentials midway between those of the film's equilibria with its two neighbouring solids. In rev-vdW-DF2's tests of this slab with Cl, CO and an adatom, a finer k-mesh than the energies' moved an energy of adsorption by up to 0.01 eV (0.9%), a wider cell (where the site was the same) by 0.05 eV (3.9%), and more held layers by 0.03 eV (2.3%), where the percentages are of those energies' mean size. Large adsorbates in the wide cell also shift the top atoms sideways, by up to 0.5 Å, which those tests don't cover. ", "method": "Plane-wave PAW DFT in our DFT code. rev-vdW-DF2 made the structures and vibrations, from starts that learned potentials proposed, and r²SCAN+rVV10, optB88-vdW and RPBE are single points on those structures. optB88-vdW is close kin to rev-vdW-DF2, so their agreement shows little, and RPBE has no dispersion, so it binds large fragments too weakly. A star marks what is adsorbed. Each fragment is alone in its cell on a clean face, where a film that grows is crowded and rough. Energies are electronic, with no zero-point energy unless they say so. The slab is Ni60Si60, with its lowest 48 atoms held, in a cell of 1.73 nm² by 25 Å, with a dipole correction. Its k-mesh is 2×2 shifted for structures and 3×3 shifted for energies, which are extrapolated from a Gaussian smearing of 0.2 eV. Each energy had a search for lower electronic states. rev-vdW-DF2's also tested for a magnet, and the other methods have spin only where it found one. Wavenumbers are with the slab held still, so by the reduced mass the stretch of a bond to one of its atoms is too low, by up to about half where that atom is much the lighter. Reactants and products are each at their lowest found, and apart, from runs that aren't among those timed here. Atoms count as bonded within 1.22 times the sum of their covalent radii plus 0.1 Å, and hollows of different stacking aren't told apart.", "search": "The learned potential PET-MAD began 18 scans and 40 guesses with the bonds half made, and refined the lowest, which it also tried at 24 other places. Another learned potential climbed from 32 copies of the lowest tops. DFT tried 2 of the lowest paths, and a lower one may exist. Moves between sites and conformers are taken to be faster than the step. One calculator jumped between all these structures, which is the likely cause of any warning on its trajectory's energy.", "known_errors": ["Against 15 barriers of small molecules on Ru, Rh, Ir and NiAl, derived from measurements (three are those of functionals that match molecular beams, one of them RPBE), the mean absolute error was 0.41 eV (46% of the mean size) in rev-vdW-DF2, 0.50 (55%) in r²SCAN+rVV10, 0.35 (39%) in optB88-vdW and 0.16 (18%) in RPBE. On average rev-vdW-DF2 put the 7 from the gas 0.56 eV (77%) too low, the 5 splittings on the surface 0.29 eV (31%) too low and the 3 recombinations 0.28 eV (22%) too high. In rev-vdW-DF2, 29 differences between them of over 0.2 eV (0.87 on average) were 58% off, and 86% had the right sign. So rev-vdW-DF2 missed our pass mark (0.2 eV and 25%, with differences under 50% off and 85% right in sign). RPBE met it. Trends between faces are barely tested. No measured case had a halogen, a precursor or a large ligand, or was on Mo or a silicide.", "A random 162 steps were searched again on PET-MAD alone, about three times as hard and from another seed. In rev-vdW-DF2 its top was over 0.1 eV lower (about 14% of a typical barrier) in 24, and that much higher in 11. Only 10 of the lower ones were converged saddles that lead to the products, and those were at most 0.5 eV lower.", "As a test of the program alone, VASP made r²SCAN+rVV10 single points on the same structures for 1099 steps of smaller fragments without spin. Its barriers differed from our DFT code's by a mean 0.004 eV (0.6% of their mean size), and by at most 0.03."], "outcome": "The top is a saddle that was converged on DFT's forces, with a negative curvature along its mode. DFT relaxations from its two sides gave the structures before and after it. Those could stop at 0.05 eV/Å, so either may be a shelf and no true minimum.", "top_above_the_reactants_eV": {"rev-vdW-DF2": 0.29, "r²SCAN+rVV10": 0.37, "optB88-vdW": 0.3}, "reaction_energy_eV": {"rev-vdW-DF2": -0.68, "r²SCAN+rVV10": -0.96, "optB88-vdW": -0.6, "signs": "agree"}, "rates": {"about": "By transition-state theory, at kT/h over the highest in free energy of the top and the two sides, with no tunnelling, diffusion or count of equivalent paths. Where two fragments meet, a constant is per site, and is to be multiplied by both coverages. The adsorbate's atoms vibrate harmonically on a rigid slab, with imaginary modes and those under 50 cm⁻¹ raised to that, which understates the entropy of what is loosely bound.", "°C": [200, 300, 400], "forward": {"rev-vdW-DF2_zero_point_change_to_the_top_eV": -0.03, "rev-vdW-DF2_prefactor_over_the_top_at_300_°C_per_s": "2.8e+12", "log10_rate_constant_per_s": {"rev-vdW-DF2": [9.7, 10.2, 10.5], "r²SCAN+rVV10": [8.8, 9.5, 9.9], "optB88-vdW": [9.6, 10.1, 10.5], "RPBE": [7.1, 8.1, 8.8], "range": [2.6, 2.1, 1.7], "range_without_RPBE": [0.9, 0.7, 0.6]}}, "backward": {"rev-vdW-DF2_zero_point_change_to_the_top_eV": -0.02, "rev-vdW-DF2_prefactor_over_the_top_at_300_°C_per_s": "5.6e+12", "log10_rate_constant_per_s": {"rev-vdW-DF2": [2.5, 4.3, 5.6], "r²SCAN+rVV10": [-1.2, 1.2, 3.0], "optB88-vdW": [3.3, 4.9, 6.1], "RPBE": [2.7, 4.5, 5.7], "range": [4.5, 3.7, 3.1], "range_without_RPBE": [4.5, 3.7, 3.1]}}}, "in_rev-vdW-DF2": {"apart": {"SiCl2OC(CH3)(CHC(CH3)(O))*": "C to 1 Si; O to 1 Si; C to 1 Ni; Si to 1 Si", "acac*": "C to 1 Ni and 1 Si; O to 1 Si (×2); C to 1 Ni; C to 1 Si", "SiCl2*": "Cl to 1 Ni; Si to 2 Si"}, "along_the_path": {"before": {"eV_against_the_top_on_the_structures_mesh": -0.33, "parting_O14–Si15_Å": 1.81, "bonded": "C to 1 Si; O to 1 Si (×2); C to 1 Ni (×2); Si to 1 Ni and 1 Si; Cl to 1 Si"}, "top": {"eV_against_the_top_on_the_structures_mesh": 0.0, "parting_O14–Si15_Å": 2.66, "bonded": "C to 1 Si; O to 1 Si (×2); C to 1 Ni; C to 1 Ni and 1 Si; Si to 1 Ni"}, "after": {"eV_against_the_top_on_the_structures_mesh": 0.0, "parting_O14–Si15_Å": 2.9, "bonded": "C to 1 Si; O to 1 Si (×2); C to 1 Ni; C to 1 Ni and 1 Si; Si to 1 Ni"}}, "at_the_top": {"bonds_to_the_slab_Å": {"C5–Si(s)": [2.01], "O6–Si(s)": [1.67], "C7–Ni(s)": [2.18], "C9–Ni(s)": [2.21], "C9–Si(s)": [2.36], "O14–Si(s)": [1.73], "Si15–Ni(s)": [2.17]}, "own_bonds_Å": {"C1–C5": 1.53, "C5–O6": 1.45, "C5–C7": 1.51, "C7–C9": 1.39, "C9–C10": 1.5, "C9–O14": 1.42, "Si15–Cl16": 2.1, "Si15–Cl17": 2.09}, "bader_charge_e": -2.05, "bader_charges_e": {"C1": 0.03, "C5": -0.05, "O6": -1.32, "C7": -0.09, "C9": 0.34, "C10": 0.04, "O14": -1.31, "Si15": 1.58, "Cl16": -0.72, "Cl17": -0.72}, "work_function_eV": {"clean": 5.02, "with_it": 4.76}, "d_band_centre_of_the_bonded_atoms_when_clean_eV": -1.77, "largest_move_of_a_slab_atom_Å": 0.28, "wavenumbers_cm-1": "10i 40 61 104 114 119 135 152 159 178 194 222 233 238 260 300 311 365 394 480 489 505 512 556 629 649 799 819 873 920 993 1005 1018 1058 1109 1134 1237 1349 1355 1407 1417 1419 1430 1489 2914 2929 2974 2991 3023 3034 3054", "structure_Å": "C1 0.00 0.00 2.93; H2 0.08 -0.72 3.76; H3 -1.06 0.24 2.78; H4 0.53 0.92 3.20; C5 0.59 -0.61 1.66; O6 -0.15 -1.84 1.44; C7 2.04 -0.95 1.89; H8 2.18 -1.89 2.44; C9 3.07 -0.02 2.01; C10 4.23 -0.16 2.95; H11 5.14 0.30 2.54; H12 3.98 0.36 3.89; H13 4.43 -1.22 3.18; O14 2.85 1.31 1.57; Si15 1.80 3.68 2.15; Cl16 3.60 3.98 3.20; Cl17 0.43 3.55 3.71; Si(s) 0.13 0.50 0.05; Si(s) 0.00 -2.71 0.01; Ni(s) 3.34 -1.21 0.16; Si(s) 3.43 1.08 -0.05; Ni(s) 1.39 4.15 0.08"}}, "notes": ["Whatever has over nine atoms other than H is in a wider cell than the rest. Each energy is taken against its own cell's clean slab."], "run_times": ["a search for a fragment's poses with the learned potential PET-MAD (137 atoms): 1,405 s on 16 vCPUs (AMD EPYC).", "a search for a step's saddles with the learned potential PET-MAD (137 atoms): 2,066 s on 16 vCPUs (Intel Xeon).", "rev-vdW-DF2 search for a saddle and its ends in our DFT code, with the learned potential PET-MAD choosing the steps (137 atoms): 1,318 s on 16 vCPUs (AMD EPYC).", "rev-vdW-DF2 relaxation of a slab in our DFT code (120 atoms): 128 s on 16 vCPUs (Intel Xeon).", "rev-vdW-DF2 single point on a slab in our DFT code, with a search for lower electronic states, 3 runs (120 to 137 atoms): 95 to 746 s each on 16 vCPUs (AMD EPYC, Intel Xeon).", "r²SCAN+rVV10 single point on a slab in our DFT code, with a search for lower electronic states, 2 runs (120 to 137 atoms): 472 to 621 s each on 16 vCPUs (Intel Xeon).", "optB88-vdW single point on a slab in our DFT code, with a search for lower electronic states, 2 runs (120 to 137 atoms): 124 to 334 s each on 16 vCPUs (AMD EPYC, Intel Xeon).", "RPBE single point on a slab in our DFT code, with a search for lower electronic states, 2 runs (120 to 137 atoms): 119 to 181 s each on 16 vCPUs (Intel Xeon).", "searches for saddles and their ends with a learned potential, and not DFT (137 atoms): 23 s on one shared H100.", "rev-vdW-DF2 force constants of an adsorbate by finite differences in our DFT code, 3 runs (137 atoms): 1,409 to 2,390 s each on 16 vCPUs (AMD EPYC, Intel Xeon)."]}